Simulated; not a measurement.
{"formula": "Nb3Si", "space_group": "I-4", "property": "pair of antisites", "of": {"defect": "Nb and Si on each other's sites", "charge": 0}, "method": {"name": "r²SCAN supercell, relaxed in a fixed cell", "program": "dft", "known_error": "It wasn't checked against measurement; in our tests larger cells changed it by up to 0.52 eV, and may change it by more where the two atoms aren't neighbours or leave their sites."}, "notes": ["An element's sites are numbered in the order in which the structure lists them."], "caution": "The crystal's structure or ground state is in some doubt; see the notes after the results.", "values": {"energy_to_exchange_two_nearby_atoms_eV": null}, "structure": {"cell": {"a": 10.292, "c": 5.147}, "sites": [["Nb", "8g", 0.014, 0.143, 0.2356], ["Nb", "8g", 0.0822, 0.5968, 0.0124], ["Nb", "8g", 0.1926, 0.7165, 0.4961], ["Si", "8g", 0.0263, 0.2086, 0.7323]], "relaxed_in": "r²SCAN", "starting_structure": "a calculated one from the Materials Project"}, "ground_state": {"method": "r²SCAN", "program": "dft", "energy_above_hull_meV_per_atom": 47, "magnetic_order": "none"}, "notes_on_the_results": {"notes": ["Its energy isn't settled. One Nb lies 5.3 Å away, about as far as the supercell reaches, yet its bond to one Si, which is 4.2 Å from the defect, goes from 2.90 to 3.18 Å. So the distortion may be that of the defect and its copies together, and a lone one's may differ. In a supercell of 48 atoms that repeats every 10.3 Å, the calculation gave 2.44 eV for the exchange of Nb2–Si (2.60 Å). A lone swap's energy in this crystal may be very different, so nothing here counts as a value. A learned potential (PET-OMat) gave DFT its first guess.", "The remaining notes are on the crystal's structure and ground state.", "Another structure of this formula, a measured one (COD 2106741) in space group P4_2/n, lies 36 meV per atom below the crystal."]}, "run_times": {"this_property": ["The learned potential PET-OMat, relaxations of a supercell with an antisite pair (48 atoms, 9 defect positions): 36 s on 16 vCPUs (Intel Xeon).", "r²SCAN relaxation in a fixed cell, 4 runs (48 atoms, 3×3×3 k-mesh): from 1.8 min (9 steps) to 2.6 min (12 steps) on 16 vCPUs (AMD EPYC), summing to 8.8 min.", "r²SCAN single point, 10 runs (48 atoms): from 76 s (3×3×3 k-mesh, spin-polarised) to 2.8 min (200 k-points) on 16 vCPUs (AMD EPYC), summing to 18 min.", "r²SCAN single point (16 atoms, 600 k-points): 64 s on 16 vCPUs (AMD EPYC).", "r²SCAN single point (16 atoms, 81 k-points): 15 s on 4 vCPUs (AMD EPYC).", "r²SCAN relaxation in a fixed cell (48 atoms, 3×3×3 k-mesh, 7 steps): 80 s on 16 vCPUs (AMD EPYC).", "Together these used 8.0 vCPU-hours.", "Its runs, timed or not, include those on the perfect crystal."]}}